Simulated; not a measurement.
{"formula": "RuPSe", "space_group": "P2_1/c", "property": "band gap", "method": {"name": "HSE06, without phonons or spin–orbit coupling, but for the values that name the coupling", "program": "dft", "known_error": "In our tests on 13 compounds of Ru, Rh or Os without moments, to which it gave under 2.3 eV, HSE06's gap was always wider than the measured one, by 0.35 eV on average."}, "notes": ["HSE06's band edges were sought on its k-mesh, at points where the ground state's bands lie at or near their edges, and where its own levels pointed to a narrower gap. So a place that symmetry doesn't fix is usually taken from those bands, and is only rough.", "Coordinates of k are in the reciprocal axes of the conventional cell."], "caution": "The crystal's structure or ground state is in some doubt; see the notes after the results.", "values": {"band_gap_eV": 0.82, "gap_type": "indirect", "valence_top_at": "zone-boundary point k = (0.5, 0, 0)", "conduction_bottom_at": "Γ", "least_direct_gap_eV": 1.49, "least_direct_gap_at": "near k = (0.44, 0, −0.11)", "band_gap_with_spin_orbit_eV": 0.83}, "structure": {"cell": {"a": 5.936, "b": 5.948, "c": 6.017, "beta": 112.02}, "sites": [["Ru", "4e", 0.2355, 0.0099, 0.2102], ["P", "4e", 0.3553, 0.1283, 0.6202], ["Se", "4e", 0.1657, 0.6235, 0.308]], "relaxed_in": "r²SCAN", "starting_structure": "a calculated one from the Materials Project"}, "ground_state": {"method": "r²SCAN", "program": "dft", "energy_above_hull_meV_per_atom": 157, "band_gap_eV": 0.33, "magnetic_order": "none"}, "notes_on_the_results": {"notes": ["The gap with spin–orbit coupling is HSE06's, plus the 0.01 eV that the coupling adds to the gap in r²SCAN on this structure.", "The remaining notes are on the crystal's structure and ground state.", "The crystal lies 157 meV per atom above another structure of this formula, one from our own calculations in space group P2_1/c too but with its atoms arranged differently."]}, "run_times": {"this_property": ["HSE06 single point with band energies (12 atoms, 80 k-points, bands at 3 k-points): 1.9 min on 16 vCPUs (Intel Xeon).", "HSE06 single point (12 atoms, 80 k-points): 68 s on 16 vCPUs (AMD EPYC).", "r²SCAN+SOC single point with band energies (12 atoms, 72 k-points, with a search for the band edges): 2.5 min on 16 vCPUs (AMD EPYC).", "Together these used 88 vCPU-minutes.", "Of these, the runs added for a study of the band edges with spin–orbit coupling used 40 vCPU-minutes."]}}